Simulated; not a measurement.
{"formula": "YMgRh2Si2", "space_group": "P-3m1", "property": "optical response and colour of a metal", "method": {"name": "r²SCAN", "program": "dft", "known_error": "In our tests on 21 metals, its reflectance near 633 nm missed the measured one by 4 percentage points in the median, but by 19 to 28 in copper, TiN and AuAl₂, and in an earlier test by 38 in VN."}, "notes": ["The spectrum is that of independent particles, without local fields or spin–orbit coupling. The free electrons' damping isn't calculated, but taken as 0.1 eV. The transitions between bands are smeared by 0.1 eV, and their lifetimes, which would smooth peaks and dips, are left out.", "A reflectance is a flat surface's at normal incidence, and the colour is that of its mirror reflection in daylight. They and ε are means over polarisations. The film is free-standing and has that mean ε, and the sunlight is AM1.5G. The sphere is far smaller than the wavelength, and a value for a range is a mean over photon energy. The dip is the lowest clear local minimum from 390 to 750 nm, and its place is only rough.", "The lowest plasmon is taken as the first energy at which ε₁ rises through zero with an ε₂ under 2, or under 5 if that zero is sharp. The strongest peak of energy loss can lie far higher. Over 8 eV ε₁ often grazes zero, so the plasmon can be many eV wide, and another zero could have counted. Its energy hasn't been tested against measurement."], "values": {"unscreened_plasma_energy_of_free_electrons_eV": 4.91, "least_unscreened_plasma_energy_over_polarisations_eV": 4.07, "polarisation_of_plasmon_and_onset": "across c", "lowest_plasmon_eV": 16.77, "interband_onset_eV": null, "reflectance_percent": {"450 nm": 42, "550 nm": 52, "633 nm": 43, "650 nm": 44}, "permittivity_at_633_nm": {"ε1": 3.6, "ε2": 12}, "dip_in_reflectance": {"wavelength_nm": 630, "reflectance_percent": 43}, "interband_ε2": {"0.5 eV": 26, "0.75 eV": 32, "1 eV": 18, "1.25 eV": 11, "1.5 eV": 14, "2 eV": 13, "3 eV": 8.8, "5 eV": 6.8}, "colour_CIELAB": {"L*": 75, "a*": -7, "b*": 7, "C*": 10}, "sunlight_absorbed_by_an_opaque_piece_percent": 47, "daylight_through_a_10_nm_film_percent": 31, "width_of_hyperbolic_range_eV": 0.0, "absorption_of_a_small_sphere_in_water_um2_per_um3": {"400 to 700 nm": 21, "700 to 1350 nm": 8.6}, "mean_interband_ε2_from_800_to_2500_nm": 20}, "structure": {"cell": {"a": 4.176, "c": 6.671}, "sites": [["Y", "1a", 0, 0, 0], ["Mg", "1b", 0, 0, 0.5], ["Rh", "2d", "1/3", "2/3", 0.3556], ["Si", "2d", "1/3", "2/3", 0.7246]], "relaxed_in": "r²SCAN", "starting_structure": "a calculated one from the Alexandria database"}, "ground_state": {"method": "r²SCAN", "program": "dft", "energy_above_hull_meV_per_atom": 80, "magnetic_order": "none"}, "notes_on_the_results": {"notes": ["The free electrons' plasma energy is 4.91 eV (5.3 across c and 4.1 along c). The plasmon is given for light polarised across c, where the crystal conducts best. That polarisation's ε₁ first rises through zero at 1.95 eV, but with an ε₂ of 12 that is too damped to count as a plasmon. The lowest zero that is sharp, or has little loss, is the plasmon at 16.77 eV.", "Up to 8 eV, the mean ε₂ of the transitions between bands has local peaks of 32 at 0.7 eV and 17 at 2.2 eV. For light polarised across c, the ε₂ of the transitions between bands is already over 1 at 0.3 eV, the lowest energy that is looked at, so no onset is given. A clear window, in which it stays under 1 just above the plasmon, is looked for only where the plasmon lies under 5 eV.", "At 633 nm, depending on the polarisation, it reflects 45% across c and 40% along c, a contrast of 5 points.", "The absorption of a small sphere of it in water has no strong, clear peak between 0.5 and 5 eV, but rises to 51 μm² per μm³ by 5 eV. The sphere's plasmon needs ε₁ near −3.5 and a small ε₂.", "From 1.27 eV to 1.95 eV, ε₁ is negative for one polarisation and positive for another, and that is the widest of several such stretches. But to count as hyperbolic it has to be larger in size than ε₂ in both, and no such range is 0.05 eV wide. Within that stretch it comes nearest at 1.36 eV, where ε is −5.1 + 16i across c and 2.8 + 8.6i along c."]}, "run_times": {"this_property": ["r²SCAN single point with independent-particle optics (6 atoms, 756 k-points, 79 bands, k·p interpolation between the k-points): 73 s on 4 vCPUs (Intel Xeon)."]}}